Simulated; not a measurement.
{"formula": "Ba3SnS4", "space_group": "Pmm2", "property": "Pockels effect", "method": {"name": "r²SCAN perturbation theory for χ⁽²⁾, the Raman tensors and the Born charges, and r²SCAN+rVV10 finite displacements for the vibrations at Γ, in a clamped cell at 0 K and at low optical frequency", "program": "The DFT code, with our own scripts for combining those by Veithen, Gonze and Ghosez's formula", "known_error": "In our tests on three crystals whose gaps in r²SCAN are under 1.5 eV, CdSe's r was 0.9 times the measured one, GaAs's 1.4 times, and CuCl's had the wrong sign."}, "notes": ["r is in Voigt's notation, with x, y and z along a, b and c. Symmetry gives the entries that aren't listed, and all change sign in the inverted crystal.", "Each largest value is over all polarisations of the light and directions of the field. The field's sense, which isn't given, is the one that makes r positive, and its parts' signs follow that.", "A field E changes the refractive index n by −n³rE/2.", "A direction in square brackets is a lattice vector's.", "Where a cation has a lone pair, as Pb, Bi and Sn can, r²SCAN can greatly overstate the polar distortion, as it did in PbTiO₃ and Sn₂P₂S₆.", "The values leave out spin–orbit coupling."], "caution": "The crystal's structure or ground state is in some doubt; see the notes after the results.", "values": {"largest_r_pm_per_V": 30.6, "largest_n3r_pm_per_V": 480, "largest_n3r_over_the_permittivity_along_the_field_pm_per_V": 23.2, "of_the_largest_r": {"light_polarised": "along [101]", "field": "at θ = 77° from z and φ = 0° from x", "electrons_part_pm_per_V": 17.3, "ions_part_pm_per_V": 13.2, "clamped_permittivity_along_the_field": 21.9, "vibrations_that_give_most": [{"frequency_cm-1": 138, "part_pm_per_V": 15.0, "kinetic_energy": "76% on S and 24% on Sn"}]}, "of_the_largest_n3r_over_the_permittivity": {"light_polarised": "at θ = 53° from z and φ = 0° from x", "field": "at θ = 49° from z and φ = 0° from x", "refractive_index": 2.523, "r_pm_per_V": 26.8, "electrons_part_pm_per_V": 17.8, "ions_part_pm_per_V": 9.07, "clamped_permittivity_along_the_field": 18.5, "vibrations_that_give_most": [{"frequency_cm-1": 138, "part_pm_per_V": 11.3, "kinetic_energy": "76% on S and 24% on Sn"}]}, "r_pm_per_V": {"r51": 29.7, "r13": 10.2, "r33": 3.67, "r23": -1.35, "r42": 0.43}, "electrons_parts_pm_per_V": {"r51": 15.9, "r13": 13.2, "r33": 2.79, "r23": 0.01, "r42": 0.01}, "ions_parts_pm_per_V": {"r51": 13.8, "r13": -3.04, "r33": 0.88, "r23": -1.36, "r42": 0.42}, "refractive_indices_for_light_polarised": {"along a": 2.617, "along b": 2.404, "along c": 2.384}}, "structure": {"cell": {"a": 4.433, "b": 12.254, "c": 4.528}, "sites": [["Ba", "1a", 0, 0, 0], ["Ba", "2h", 0.5, 0.2626, 0.5027], ["Sn", "1b", 0, 0.5, 0.9447], ["S", "1c", 0.5, 0, 0.4981], ["S", "1d", 0.5, 0.5, 0.2713], ["S", "2g", 0, 0.2591, 1.0041]], "relaxed_in": "r²SCAN+rVV10", "starting_structure": "a calculated one from the Open Quantum Materials Database"}, "ground_state": {"method": "r²SCAN+rVV10", "program": "dft", "energy_above_hull_meV_per_atom": 53, "magnetic_order": "none"}, "notes_on_the_results": {"notes": ["The electrons' response keeps r²SCAN's own gap, which is about 1.4 eV on its k-mesh, though a mesh can miss the band edges. The cell is clamped, as above its acoustic resonances, so the part that a piezoelectric strain adds is left out.", "The product n³r is largest for about the same light and field as r.", "The remaining notes are on the crystal's structure and ground state.", "Learned potentials relaxed some other structures of this formula and put them higher, and DFT didn't calculate them, so one may still be lower.", "At its size, the gap in r²SCAN+rVV10 is typically 20 to 40% too narrow, by our tests, and can be under half the real one."]}, "run_times": {"this_property": ["r²SCAN DFPT Raman tensors and χ⁽²⁾ with their ground state (8 atoms, 50 k-points, 440-point k-mesh for the density and further k-points of its own for the field's response): 9.3 min on 16 vCPUs (Intel Xeon).", "r²SCAN+rVV10 finite-difference Γ-point phonons with their ground state, 2 runs (8 atoms): 81 s (100 k-points) and 5.2 min (378 k-points) on 16 vCPUs (Intel Xeon).", "r²SCAN DFPT permittivity and Born charges with their ground state (8 atoms, 100 k-points, 400-point k-mesh for the density and further k-points of its own for the field's response): 37 s on 16 vCPUs (Intel Xeon).", "Together these used 4.4 vCPU-hours."]}}